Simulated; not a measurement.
{"formula": "MgZnAl", "space_group": "P-62m", "property": "relaxed structure and formation energy", "method": {"name": "r²SCAN", "program": "dft", "known_error": "On alloys and other crystals with few anions or none in our tests, it missed measured formation enthalpies by 0.05 eV per atom and volumes by 1.5% on average. Its competing phases and elements may have used any of our builds. Put on one zero, their energies agreed within 0.13 meV per atom in nine of ten, but about one magnetic run in fifty ended in another state."}, "notes": ["A learned potential took the relaxation's first steps, and DFT finished it. No distortion of lower symmetry was looked for, except any that an order of spins or orbitals brings, so the crystal may be unstable against one.", "The hull is built from a list of measured and predicted phases of these elements, in the same method. Most of those were relaxed by a learned potential and then loosely by DFT, which in a few left the potential's cell as it was.", "The states at the Fermi level are averaged over about 0.1 eV.", "A label such as Zn1 counts that element's sites, in the structure's order.", "The formation energy is relative to hcp Mg, hcp Zn and fcc Al."], "structure": {"cell": {"a": 6.776, "c": 3.966}, "sites": [["Mg", "3f", 0.4106, 0, 0], ["Zn", "1a", 0, 0, 0], ["Zn", "2d", "1/3", "2/3", 0.5], ["Al", "3g", 0.7547, 0, 0.5]], "relaxed_in": "r²SCAN", "before_relaxation": {"source": "a calculated one from the Alexandria database", "space_group": "P-62m", "cell": {"a": 6.8, "c": 4.07}, "sites": [["Mg", "3f", 0.4136, 0, 0], ["Zn", "1a", 0, 0, 0], ["Zn", "2d", "1/3", "2/3", 0.5], ["Al", "3g", 0.7542, 0, 0.5]]}}, "values": {"formation_energy_eV_per_atom": -0.07, "energy_above_hull_meV_per_atom": 19, "cohesive_energy_eV_per_atom": 2.33, "band_gap_eV": 0.0, "states_at_fermi_level_per_eV_per_atom": 0.32, "unenhanced_sommerfeld_coefficient_mJ_per_K2_per_mol_of_atoms": 0.76, "density_g_per_cm3": 3.69, "volume_Å3_per_atom": 17.52, "magnetic_order": "none", "dimensions_of_bonding": 3, "is_polar": false, "nearest_neighbours_Å": {"Zn–Al": 2.59, "Mg–Zn": 2.78}, "neighbours": {"Mg": "5 Zn (1 at 2.78 and 4 at 2.85 Å) and 6 Al (2 at 3.06 and 4 at 3.13 Å)", "Zn1": "6 Al at 2.59 Å and 3 Mg at 2.78 Å", "Zn2": "3 Al at 2.61 Å and 6 Mg at 2.85 Å", "Al": "4 Zn (2 at 2.59 and 2 at 2.61 Å), 2 Al at 2.88 Å and 6 Mg (2 at 3.06 and 4 at 3.13 Å)"}, "shortest_distances_of_other_pairs_Å": {"Mg–Mg": 3.55, "Zn–Zn": 3.91}, "lowest_mixture_of_other_formulas": [{"formula": "MgAl2", "space_group": "P6_3/mmc", "share_of_atoms": 0.5, "formation_energy_eV_per_atom": -0.012, "structure_is_from": "the Materials Project"}, {"formula": "MgZn2", "space_group": "P6_3/mmc", "share_of_atoms": 0.5, "formation_energy_eV_per_atom": -0.165, "structure_is_from": "the Materials Project"}], "energy_above_that_mixture_meV_per_atom": 19}, "notes_on_the_results": {"notes": ["Another structure of this formula, one built by analogy with a form of CaAuAl, in space group Pnma, lies 15 meV per atom below the crystal. That structure has a formation energy of −0.084 eV per atom and 17.6 Å³ per atom, and is listed with 12 atoms in its primitive cell. On its own mesh of k-points, that structure's gap is zero in r²SCAN.", "The relaxed crystal is itself among the listed phases, one from Alexandria.", "No lower state came from starting with parallel spins."]}, "run_times": {"relaxation_and_ground_state": ["The learned potential PET-MAD, first guess at the structure, which DFT may not use (9 atoms): 12 s on 4 vCPUs (AMD EPYC).", "r²SCAN single point, 5 runs (9 atoms): from 7 s (243 k-points, light settings) to 17 s (243 k-points, spin-polarised, light settings) on 4 vCPUs, summing to 61 s.", "r²SCAN relaxation (9 atoms, 324 k-points, 6 steps): 16 s on 4 vCPUs (Intel Xeon).", "r²SCAN relaxation (9 atoms, 832 k-points, 4 steps): 7 s on 16 vCPUs (AMD EPYC).", "r²SCAN single point with band energies (9 atoms, 360 k-points, bands at 144 k-points): 8 s on 16 vCPUs (AMD EPYC).", "Together these used 9.9 vCPU-minutes."]}}